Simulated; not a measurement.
{"formula": "In3Se", "space_group": "Imma", "property": "optical response and colour of a metal", "method": {"name": "r²SCAN+rVV10", "program": "dft", "known_error": "In our tests on 21 metals, its reflectance near 633 nm missed the measured one by 4 percentage points in the median, but by 19 to 28 in copper, TiN and AuAl₂, and in an earlier test by 38 in VN."}, "notes": ["The spectrum is that of independent particles, without local fields or spin–orbit coupling. The free electrons' damping isn't calculated, but taken as 0.1 eV. The transitions between bands are smeared by 0.1 eV, and their lifetimes, which would smooth peaks and dips, are left out.", "A reflectance is a flat surface's at normal incidence, and the colour is that of its mirror reflection in daylight. They and ε are means over polarisations. The film is free-standing and has that mean ε, and the sunlight is AM1.5G. The sphere is far smaller than the wavelength, and a value for a range is a mean over photon energy. The dip is the lowest clear local minimum from 390 to 750 nm, and its place is only rough.", "The lowest plasmon is taken as the first energy at which ε₁ rises through zero with an ε₂ under 2, or under 5 if that zero is sharp. The strongest peak of energy loss can lie far higher. Over 8 eV ε₁ often grazes zero, so the plasmon can be many eV wide, and another zero could have counted. Its energy hasn't been tested against measurement."], "values": {"unscreened_plasma_energy_of_free_electrons_eV": 4.82, "least_unscreened_plasma_energy_over_polarisations_eV": 4.56, "polarisation_of_plasmon_and_onset": "along b", "lowest_plasmon_eV": 12.59, "interband_onset_eV": null, "reflectance_percent": {"450 nm": 57, "550 nm": 58, "633 nm": 57, "650 nm": 57}, "permittivity_at_633_nm": {"ε1": -3.2, "ε2": 22}, "dip_in_reflectance": {"wavelength_nm": 470, "reflectance_percent": 56}, "interband_ε2": {"0.5 eV": 60, "0.75 eV": 44, "1 eV": 34, "1.25 eV": 29, "1.5 eV": 25, "2 eV": 21, "3 eV": 17, "5 eV": 4.6}, "plasmonic_quality_−ε1/ε2_at_633_nm": 0.15, "colour_CIELAB": {"L*": 81, "a*": 0, "b*": 0, "C*": 0}, "sunlight_absorbed_by_an_opaque_piece_percent": 37, "daylight_through_a_10_nm_film_percent": 21, "width_of_hyperbolic_range_eV": 0.0, "absorption_of_a_small_sphere_in_water_um2_per_um3": {"400 to 700 nm": 14, "700 to 1350 nm": 5.3}, "mean_interband_ε2_from_800_to_2500_nm": 37}, "structure": {"cell": {"a": 7.835, "b": 8.757, "c": 6.163}, "sites": [["In", "4e", 0, 0.25, 0.1534], ["In", "8g", 0.25, 0.5119, 0.25], ["Se", "4e", 0, 0.25, 0.6933]], "relaxed_in": "r²SCAN+rVV10", "starting_structure": "a calculated one from the Alexandria database"}, "ground_state": {"method": "r²SCAN+rVV10", "program": "dft", "energy_above_hull_meV_per_atom": 72, "magnetic_order": "none"}, "notes_on_the_results": {"notes": ["The free electrons' plasma energy is 4.82 eV (4.6 along a, 5.2 along b and 4.6 along c). The plasmon is given for light polarised along b, where the crystal conducts best. With the transitions between bands, the lowest plasmon lies at 12.59 eV, where that polarisation's ε₁ rises through zero and ε₂, with the free electrons' part, is 0.36.", "For light polarised along b, the ε₂ of the transitions between bands is already over 1 at 0.3 eV, the lowest energy that is looked at, so no onset is given. A clear window, in which it stays under 1 just above the plasmon, is looked for only where the plasmon lies under 5 eV.", "At 633 nm, by axis, ε is −3.9 + 25i along a, −6.1 + 23i along b and 0.32 + 16i along c. Depending on the polarisation, it reflects 60% along a, 61% along b and 50% along c, a contrast of 11 points.", "The absorption of a small sphere of it in water has no strong, clear peak between 0.5 and 5 eV, but rises to 111 μm² per μm³ by 5 eV. The sphere's plasmon needs ε₁ near −3.5 and a small ε₂.", "From 1.88 eV to 2.90 eV, ε₁ is negative for one polarisation and positive for another. But to count as hyperbolic it has to be larger in size than ε₂ in both, and no such range is 0.05 eV wide. Within that stretch it comes nearest at 2.72 eV, where ε is −8.8 + 16i along a, −7.3 + 18i along b and 6.2 + 17i along c."]}, "run_times": {"this_property": ["r²SCAN+rVV10 single point with independent-particle optics (8 atoms, 288 k-points, 144-point k-mesh for the optics, 115 bands, k·p interpolation between the k-points): 74 s on 4 vCPUs (AMD EPYC)."]}}